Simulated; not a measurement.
{"formula": "Ba3(CO3)Cl4", "space_group": "Pnma", "property": "surface energy and band edges", "of": {"face": "(0 1 1)", "termination": "2 Cl, with Ba at 0.99 Å beneath it as cut"}, "method": {"name": "r²SCAN on a slab, with HSE06 for the band edges that are marked so", "program": "dft", "known_error": "In our tests on ten faces, ionisation energies were on average 0.4 eV off in HSE06 and 0.8 in r²SCAN, and up to 1.1 and 1.7 too low (MgO), and seven faces' affinities 0.3 and 0.4 eV off on average, and up to 0.9 and 1.2; the surface energy is untested."}, "notes": ["The slab is bare and stoichiometric. A learned potential (PET-OMat) chose its cut and starting positions, from which r²SCAN relaxed it, with its middle held. A reconstruction may have been missed.", "The remaining notes are on the crystal's structure and ground state.", "The gap in r²SCAN is typically 20 to 30% too narrow, by our tests."], "structure": {"cell": {"a": 8.411, "b": 9.557, "c": 12.472}, "sites": [["Ba", "4c", 0.045, 0.25, 0.0354], ["Ba", "8d", 0.0501, 0.5075, 0.3195], ["C", "4c", 0.2775, 0.25, 0.2887], ["O", "4c", 0.1403, 0.25, 0.2437], ["O", "8d", 0.1573, 0.6324, 0.8137], ["Cl", "4c", 0.1617, 0.25, 0.7965], ["Cl", "4c", 0.4514, 0.25, 0.0143], ["Cl", "8d", 0.1952, 0.5409, 0.08]], "relaxed_in": "r²SCAN", "starting_structure": "a calculated one from the Materials Project", "slab": {"atoms": 132, "thickness_A": 22.8, "surface_cell": {"a": 8.41, "b": 15.71, "gamma": 90.0}}}, "values": {"surface_energy_J_per_m2": 0.28, "ionisation_energy_eV": 6.76, "electron_affinity_eV": 1.37, "ionisation_energy_hse06_eV": 7.64, "electron_affinity_hse06_eV": 1.13, "gap_at_face_eV": 5.4, "tensile_surface_stress_averaged_over_directions_N_per_m": 0.2, "outer_atoms_move_out_from_slab_middle_A": {"Cl": {"least": -0.19, "greatest": -0.01}}}, "ground_state": {"method": "r²SCAN", "program": "dft", "energy_above_hull_meV_per_atom": 0, "magnetic_order": "none"}, "notes_on_the_results": {"notes": ["The cut breaks 12.1 Ba–Cl (3.19 to 3.37 Å) bonds per nm², besides 3.0 Ba–Cl (3.92 Å) contacts, for the two new faces together."]}, "run_times": {"this_property": ["The learned potential PET-OMat, first guess at the structure, which DFT may not use (44 atoms): 11 s on 4 vCPUs (Intel Xeon).", "The learned potential PET-OMat, screening and relaxations of candidate slabs, 4 runs: from 2.8 min (at most 128 atoms, 1 face) to 12 min (at most 200 atoms, 4 faces) on 16 vCPUs (AMD EPYC), summing to 29 min.", "r²SCAN relaxation in a fixed cell, 6 runs (4 k-points, cell with vacuum): from 21 s (44 atoms, 5 steps) to 1.7 min (132 atoms, 6 steps) on 16 vCPUs, summing to 6.9 min.", "r²SCAN single point, 11 runs: from 8 s (44 atoms, 18 k-points) to 82 s (132 atoms, 6 k-points, cell with vacuum) on 16 vCPUs, summing to 5.9 min.", "r²SCAN single point (44 atoms, 4 k-points, cell with vacuum): 81 s on 4 vCPUs (Intel Xeon).", "r²SCAN single point with band energies, 3 runs (bands at 14 k-points, cell with vacuum): from 84 s (88 atoms, 9 k-points) to 5.4 min (132 atoms, 6 k-points) on 16 vCPUs, summing to 11 min.", "r²SCAN single point with band energies (44 atoms, 8 k-points, bands at 1 k-point): 54 s on 4 vCPUs (Intel Xeon).", "HSE06 single point with band energies (44 atoms, 4 k-points, bands at 1 k-point): 18 s on 32 vCPUs (Intel Xeon).", "HSE06 single point, 3 runs (cell with vacuum): from 70 s (44 atoms, 4 k-points) to 2.1 min (88 atoms, 2 k-points) on 16 vCPUs (AMD EPYC), summing to 4.8 min.", "Together these used 16 vCPU-hours.", "These runs were for 3 cuts of its faces together."]}}